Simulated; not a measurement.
{"material": "amorphous SiO₂/largely crystalline HfO₂ with an oxide layer of 50% Ag and 50% Ba", "family": "dipole layers between amorphous silica and largely crystalline hafnia", "design": {"dopant": "Ag", "codopant": "Ba", "share": 50}, "added_cations_1e14_per_cm2": {"Ag": 3.63, "Ba": 3.63}, "method": "Learned potentials made this structure. NEP89 quenched the two films, and PET-MAD relaxed them, and then, with every mass set to 25 u, melted the middle of the stack at 5000 K, held it at 3200 K for 4.5 ps, cooled it to 1400 K in 9 ps and then to 100 K, and relaxed it. r²SCAN at 500 eV (PAW, Γ point, dipole correction) then relaxed it for up to 12 steps, towards 0.12 eV/Å. Atoms tagged 0 stayed where the potentials put them, and those tagged 2 moved as one body. The undoped stacks' and crystalline oxides' values were calculated beforehand in the DFT code, with the same PAW files. A threshold shift is the vacuum step of a blank, which is the same stack with a layer of HfO₂, less this stack's.", "check_against_measurements": "This method missed its check: for six elements, differences between mean shifts were 0.32 V off, where 0.25 was allowed and predicting no change gives 0.44. That supports a large change's direction, and not its size. The other quantities are unchecked. No measured shift was compared for Ag. No measured shift was compared for Ba.", "limits": "There is no silicon channel, gate metal or fixed charge, and the layer was put at the interface by hand. The potentials have no explicit long-range electrostatics. PET-MAD's energies favour large dipoles more than r²SCAN's do, so it probably exaggerates differences between layers. The slab's free faces can set its gap. The melt's height is fixed by an assumed volume for each oxide, which the added thickness mostly repeats.", "note": "This is one small glass. Its step scatters from glass to glass by 0.6 to 1.2 V, depending on the layer, so only the mean of many is a prediction. A state's shares are as the DFT code divides it among the atoms, and another division would give other shares.", "zero_of_the_shifts": "The blank only adds HfO₂ to HfO₂, which should shift nothing, yet its vacuum step lies 0.26 ± 0.05 V from that of the stack with no layer, for an unknown cause. So the zero of these shifts is unsure by about that much, and those from the blank were mostly more negative than the measured ones.", "threshold_shift_of_all_cells_V": {"mean": -1.157, "standard_error": 0.089, "cells": 121, "mean_from_the_stack_with_no_layer": -0.899}, "r2SCAN": {"vacuum_step_hafnia_less_silica_eV": -1.466, "slab_gap_eV": 2.935, "highest_filled_state_shares": {"O": 0.41, "Si": 0.02, "Hf": 0.01, "Ag": 0.55, "Ba": 0.01}, "lowest_empty_state_shares": {"O": 0.45, "Si": 0.03, "Hf": 0.08, "Ag": 0.38, "Ba": 0.06}, "threshold_shift_V": -0.059, "largest_force_left_eV_per_angstrom": 0.057, "dopants": {"Ag": {"effective_coordination_number": 3.08, "oxygen_bond_angstrom": 2.29, "share_of_its_oxygens_on_Si": 0.83, "share_of_its_oxygens_on_Hf": 0.33}, "Ba": {"effective_coordination_number": 4.73, "oxygen_bond_angstrom": 2.66, "share_of_its_oxygens_on_Si": 0.79, "share_of_its_oxygens_on_Hf": 0.47}}, "Si_O_Si_bridges": 40, "oxygens_on_one_Si": 16, "O_O_bonds": 0}, "structure_from_the_learned_potentials": {"cell_angstrom": [10.5, 10.5, 29.0], "elements": "O Si Si O O O Si O O O O Si O Si Si O Si Si O O O Si Si O O O O O O O O O Si O O O Si Si O O O Si O O O O Si O Si O Si O O O O Si O O Si Si O O Si Si O O Si O Si O O O Hf O O Hf O O Hf O O O Hf Hf Hf O O Hf O O Hf O O Hf O O O Hf O O O O O O Hf Hf O O O O O O O O O O O Hf Hf O O O O O O Hf Hf O O Hf O O Hf Hf Hf O O O O Hf O Hf Hf Hf O Ag Ba O O Ag O Ba O Ba O Ag Ag Ba", "tags": "11011110011110101111101110110111100101000000001100000110011111001001000012212211222112212211122211111112211121121222122111212212221122222111122111111111111111", "positions_angstrom": [[1.47, 2.597, 9.698], [2.06, 8.277, 9.326], [0.545, 3.571, 8.784], [1.388, 3.645, 12.228], [10.306, 4.532, 9.906], [8.368, 4.687, 11.808], [5.041, 1.804, 11.657], [4.433, 6.752, 5.197], [5.133, 9.379, 5.693], [2.104, 7.632, 15.43], [4.865, 5.55, 9.433], [9.383, 5.523, 10.78], [1.272, 0.978, 11.807], [8.955, 9.348, 6.833], [5.423, 10.281, 16.553], [5.259, 4.156, 5.253], [9.248, 6.08, 16.594], [0.561, 7.822, 11.871], [4.234, 0.891, 16.354], [5.32, 1.503, 10.08], [5.87, 5.64, 12.166], [8.358, 6.497, 8.087], [2.845, 7.264, 14.032], [6.108, 2.984, 12.163], [3.514, 2.399, 11.57], [4.256, 7.725, 7.634], [8.699, 6.519, 9.678], [0.411, 3.861, 19.304], [6.817, 6.023, 8.01], [5.206, 0.454, 12.465], [10.472, 9.196, 12.57], [9.577, 1.067, 13.281], [6.297, 0.74, 9.116], [9.848, 2.943, 7.809], [9.446, 10.3, 8.047], [4.166, 8.092, 13.687], [4.066, 5.213, 5.631], [1.881, 2.435, 11.323], [5.896, 3.523, 7.663], [5.955, 1.586, 5.738], [10.474, 4.151, 5.52], [6.244, 3.152, 6.117], [1.408, 8.662, 7.87], [2.59, 8.597, 5.63], [10.284, 9.016, 5.908], [8.441, 7.936, 7.407], [6.713, 4.418, 11.6], [9.516, 0.366, 10.664], [6.064, 0.06, 6.351], [7.864, 3.404, 5.93], [1.165, 8.214, 6.337], [2.559, 4.74, 5.183], [1.379, 4.453, 7.686], [7.703, 1.557, 8.863], [1.849, 7.362, 12.733], [1.242, 4.994, 6.135], [0.971, 6.608, 6.166], [2.524, 6.67, 9.222], [10.32, 0.29, 12.089], [8.619, 0.272, 9.355], [7.186, 9.929, 9.717], [6.869, 4.133, 9.987], [9.262, 3.897, 6.595], [3.867, 6.323, 8.424], [3.237, 9.11, 9.954], [5.434, 0.229, 7.851], [4.122, 8.143, 6.036], [0.772, 8.203, 10.333], [6.134, 4.733, 8.724], [9.126, 5.378, 7.237], [7.634, 10.082, 6.194], [3.843, 5.244, 7.23], [3.654, 2.44, 17.702], [5.534, 7.711, 22.0], [5.533, 10.434, 21.807], [9.078, 0.228, 19.63], [9.034, 7.71, 21.999], [7.286, 5.225, 23.762], [0.13, 2.322, 17.903], [7.604, 6.413, 20.116], [9.036, 10.434, 21.807], [0.283, 2.784, 23.812], [9.034, 3.932, 23.388], [8.925, 4.476, 19.796], [5.76, 9.871, 19.694], [3.783, 5.225, 23.762], [9.032, 2.46, 21.999], [2.098, 5.526, 16.203], [3.783, 8.033, 23.814], [7.284, 2.783, 23.817], [9.177, 7.587, 19.236], [0.314, 1.162, 20.219], [6.369, 9.913, 15.306], [9.035, 9.181, 23.39], [0.285, 8.033, 23.813], [0.285, 10.476, 23.764], [2.156, 6.285, 18.034], [2.022, 5.088, 19.672], [4.742, 1.5, 19.373], [5.598, 3.06, 17.216], [6.824, 4.108, 19.613], [5.573, 7.914, 19.27], [7.844, 9.091, 19.523], [0.283, 5.226, 23.762], [2.035, 3.931, 23.388], [3.629, 7.878, 18.324], [4.68, 8.864, 16.924], [6.36, 0.217, 17.859], [7.284, 10.474, 23.764], [3.684, 9.509, 19.719], [10.442, 9.097, 19.759], [9.036, 5.185, 21.804], [9.795, 2.818, 16.241], [2.035, 10.434, 21.807], [5.535, 5.185, 21.806], [5.535, 2.46, 22.001], [7.2, 0.953, 20.245], [5.535, 3.932, 23.389], [7.284, 6.596, 22.288], [2.256, 3.599, 16.702], [8.737, 2.515, 18.94], [0.068, 6.318, 20.164], [2.035, 2.459, 21.999], [9.324, 7.652, 17.14], [3.784, 2.784, 23.814], [3.784, 1.345, 22.29], [6.52, 2.313, 18.796], [7.285, 8.033, 23.816], [2.033, 5.185, 21.805], [2.034, 9.181, 23.389], [1.99, 1.309, 18.205], [3.678, 6.454, 20.159], [0.283, 6.595, 22.287], [5.535, 9.181, 23.39], [0.283, 1.345, 22.289], [2.034, 7.711, 21.997], [3.784, 10.475, 23.765], [1.931, 8.959, 17.969], [8.092, 5.655, 15.587], [1.734, 10.198, 19.484], [8.993, 5.459, 18.098], [7.283, 1.345, 22.29], [3.784, 6.596, 22.288], [5.577, 5.85, 19.465], [10.096, 6.501, 11.88], [3.655, 4.803, 12.28], [9.978, 3.733, 13.847], [9.911, 0.422, 17.809], [3.473, 3.894, 19.193], [7.824, 0.407, 14.234], [4.838, 6.11, 17.658], [5.936, 7.009, 15.35], [0.165, 5.623, 15.9], [5.182, 8.499, 11.283], [3.199, 5.688, 14.453], [7.628, 3.24, 16.277], [3.976, 10.388, 14.227], [0.385, 9.469, 15.929]]}, "structure_after_r2SCAN": {"cell_angstrom": [10.5, 10.5, 29.0], "elements": "O Si Si O O O Si O O O O Si O Si Si O Si Si O O O Si Si O O O O O O O O O Si O O O Si Si O O O Si O O O O Si O Si O Si O O O O Si O O Si Si O O Si Si O O Si O Si O O O Hf O O Hf O O Hf O O O Hf Hf Hf O O Hf O O Hf O O Hf O O O Hf O O O O O O Hf Hf O O O O O O O O O O O Hf Hf O O O O O O Hf Hf O O Hf O O Hf Hf Hf O O O O Hf O Hf Hf Hf O Ag Ba O O Ag O Ba O Ba O Ag Ag Ba", "tags": "11011110011110101111101110110111100101000000001100000110011111001001000012212211222112212211122211111112211121121222122111212212221122222111122111111111111111", "positions_angstrom": [[1.483, 2.591, 9.675], [2.063, 8.295, 9.32], [0.545, 3.571, 8.784], [1.465, 3.698, 12.147], [10.308, 4.534, 9.906], [8.382, 4.704, 11.796], [5.087, 1.83, 11.613], [4.433, 6.752, 5.197], [5.133, 9.379, 5.693], [2.163, 7.66, 15.338], [4.86, 5.539, 9.43], [9.391, 5.54, 10.768], [1.288, 1.006, 11.804], [8.955, 9.348, 6.833], [5.416, 10.283, 16.382], [5.259, 4.156, 5.253], [9.281, 6.104, 16.413], [0.549, 7.862, 11.828], [4.225, 0.89, 16.179], [5.354, 1.603, 10.024], [5.898, 5.685, 12.127], [8.358, 6.497, 8.087], [2.886, 7.311, 13.928], [6.118, 3.022, 12.151], [3.544, 2.365, 11.547], [4.256, 7.725, 7.634], [8.708, 6.535, 9.673], [0.395, 3.894, 19.137], [6.817, 6.023, 8.01], [5.312, 0.457, 12.364], [10.445, 9.238, 12.515], [9.589, 1.117, 13.243], [6.308, 0.785, 9.088], [9.848, 2.943, 7.809], [9.446, 10.3, 8.047], [4.189, 8.151, 13.56], [4.066, 5.213, 5.631], [1.924, 2.443, 11.285], [5.896, 3.523, 7.663], [5.955, 1.586, 5.738], [10.474, 4.151, 5.52], [6.244, 3.152, 6.117], [1.408, 8.662, 7.87], [2.59, 8.597, 5.63], [10.284, 9.016, 5.908], [8.441, 7.936, 7.407], [6.732, 4.447, 11.583], [9.526, 0.462, 10.629], [6.064, 0.06, 6.351], [7.864, 3.404, 5.93], [1.165, 8.214, 6.337], [2.559, 4.74, 5.183], [1.379, 4.453, 7.686], [7.712, 1.587, 8.792], [1.847, 7.42, 12.669], [1.242, 4.994, 6.135], [0.971, 6.608, 6.166], [2.535, 6.685, 9.233], [10.323, 0.339, 12.052], [8.623, 0.318, 9.329], [7.196, 9.989, 9.718], [6.892, 4.148, 9.977], [9.262, 3.897, 6.595], [3.867, 6.323, 8.424], [3.226, 9.14, 9.948], [5.434, 0.229, 7.851], [4.122, 8.143, 6.036], [0.752, 8.227, 10.292], [6.134, 4.733, 8.724], [9.126, 5.378, 7.237], [7.634, 10.082, 6.194], [3.843, 5.244, 7.23], [3.651, 2.452, 17.527], [5.534, 7.726, 21.821], [5.533, 10.45, 21.628], [9.068, 0.238, 19.453], [9.033, 7.726, 21.82], [7.285, 5.24, 23.582], [0.126, 2.337, 17.765], [7.618, 6.428, 19.936], [9.036, 10.449, 21.628], [0.283, 2.799, 23.632], [9.033, 3.947, 23.209], [8.914, 4.511, 19.615], [5.752, 9.887, 19.518], [3.782, 5.241, 23.583], [9.032, 2.476, 21.82], [2.148, 5.544, 16.055], [3.783, 8.049, 23.635], [7.283, 2.798, 23.638], [9.181, 7.61, 19.053], [0.308, 1.188, 20.036], [6.346, 9.902, 15.127], [9.035, 9.196, 23.211], [0.284, 8.048, 23.634], [0.284, 10.491, 23.585], [2.144, 6.305, 17.876], [2.014, 5.105, 19.501], [4.739, 1.534, 19.203], [5.593, 3.07, 17.036], [6.808, 4.143, 19.409], [5.57, 7.928, 19.097], [7.842, 9.102, 19.337], [0.282, 5.241, 23.583], [2.034, 3.946, 23.209], [3.616, 7.902, 18.15], [4.677, 8.873, 16.763], [6.347, 0.227, 17.682], [7.283, 10.489, 23.585], [3.68, 9.528, 19.55], [10.438, 9.116, 19.594], [9.035, 5.2, 21.625], [9.789, 2.848, 16.11], [2.034, 10.449, 21.628], [5.534, 5.2, 21.627], [5.534, 2.475, 21.822], [7.192, 0.97, 20.066], [5.534, 3.947, 23.21], [7.283, 6.611, 22.109], [2.271, 3.607, 16.507], [8.726, 2.538, 18.781], [0.057, 6.338, 19.989], [2.034, 2.475, 21.82], [9.347, 7.677, 16.952], [3.784, 2.799, 23.636], [3.783, 1.36, 22.111], [6.524, 2.338, 18.615], [7.284, 8.048, 23.637], [2.033, 5.2, 21.626], [2.034, 9.196, 23.21], [1.992, 1.33, 18.046], [3.676, 6.469, 19.985], [0.283, 6.61, 22.108], [5.534, 9.197, 23.211], [0.282, 1.36, 22.11], [2.033, 7.727, 21.818], [3.783, 10.49, 23.586], [1.92, 8.986, 17.806], [8.152, 5.684, 15.372], [1.732, 10.216, 19.312], [8.982, 5.482, 17.904], [7.283, 1.361, 22.111], [3.783, 6.611, 22.109], [5.572, 5.877, 19.274], [10.093, 6.532, 11.863], [3.643, 4.865, 12.106], [10.046, 3.776, 13.774], [9.91, 0.434, 17.641], [3.443, 3.9, 19.018], [7.808, 0.458, 14.135], [4.812, 6.121, 17.472], [5.96, 7.015, 15.18], [0.213, 5.644, 15.764], [5.224, 8.506, 11.211], [3.26, 5.735, 14.307], [7.619, 3.259, 16.1], [3.936, 10.486, 14.044], [0.394, 9.503, 15.754]]}, "run_times": ["melt and quench of 2 cells with the learned potential PET-MAD, 64 runs (158 atoms): 1,926 to 5,491 s each on 4 vCPUs (AMD EPYC, Intel Xeon).", "r²SCAN relaxation, 122 runs (158 atoms): 113 to 1,238 s each on 16 vCPUs (AMD EPYC, Intel Xeon).", "HSE06 single point, 3 runs (158 atoms): 436 to 869 s each on 16 vCPUs (AMD EPYC, Intel Xeon)."]}